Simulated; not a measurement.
{"guest": "Nb", "face": "RuAl(100)", "about": "Nb in place of Ru, from the face inwards. That bears on whether it gathers at the face of a growing film of RuAl, or is buried in it. The face was cut from the crystal with a = 2.99 Å, with Al outermost.", "method": "Plane-wave PAW DFT in VASP 6.6.1, with its usual datasets at 450 eV. rev-vdW-DF2 made the structures, from the proposals of the learned potential PET-MAD. RPBE, BEEF-vdW and r²SCAN+rVV10 are single points on those, with all lengths scaled to each one's own lattice. The face is an ideal one, in a small cell with no other defect, and energies are electronic unless they say otherwise. The slab is Al40Ru32, 11.8 Å thick with its lowest 24 atoms held, in a cell of 0.72 nm² by 25.5 Å. Its k-mesh is 3×3 for structures and 4×4 shifted for energies, which are extrapolated from a Gaussian smearing of 0.2 eV, and have a dipole correction. The slab's runs have no spin, and each state was tested for a magnet from one start in rev-vdW-DF2. Against rev-vdW-DF2's, lengths are +1.0% in RPBE, +0.6% in BEEF-vdW, -0.4% in r²SCAN+rVV10. The guest is counted from solid Nb, and the atom that it replaces from solid Ru, which needn't be in equilibrium with this compound.", "search": "One Ru atom was replaced in each of 2 of its planes. At each site, PET-MAD relaxed 32 starts up to 1.5 Å off the site, and DFT the lowest one or two that stayed within 2.4 Å of it and left the other atoms on theirs. Any structure in which whole planes of the film had slid was set aside, even if lower, since these values are for the unfaulted film. The guest may be lower between the atoms, on top of the face, or where a neighbour has filled the site, none of which is sought here, and nor is any barrier.", "known_errors": ["Our check against measurements, mostly quoted ones, had only lone atoms in pure metals, with no halogen and only two on a lattice site. It added the interstitials' zero-point energies. For the deepest H's energy against the enthalpy of solution in the bulk, in 14 cases (H), rev-vdW-DF2 was off by a mean 0.11 eV (24% of their mean size), and by 21% in the changes between them, which met our mark. The first figure is 42% in RPBE, 52% in BEEF-vdW and 23% in r²SCAN+rVV10. For the face's state against the deepest, beside the enthalpy of segregation, in 15 cases (C, S, Si and H), rev-vdW-DF2 was off by a mean 0.29 eV (23% of their mean size), and by 56% in the changes between them, which missed our mark. The first figure is 25% in RPBE, 25% in BEEF-vdW and 30% in r²SCAN+rVV10. Those on a lattice site were off by 0.70 eV (50%) and 0.75 eV (79%), against measurements that we had marked beforehand as weak.", "In random samples, the differences between a case's states and tops moved by a mean 0.01 eV (1% of their mean size) and at most 0.10 eV, in 174 cases, with two more k-points each way in rev-vdW-DF2. Lone atoms' formation energies then moved by a mean 0.01 eV (1% of their mean size) and at most 0.14 eV, in 171 cases. The Bader charges' grid wasn't tested.", "Our DFT code, a second code with its own datasets, differed on the energies between states and tops by a mean 0.02 eV (1% of their mean size) and at most 0.14 eV, in 122 cases, and in r²SCAN+rVV10 by a mean 0.02 eV (1% of their mean size) and at most 0.15 eV, in 122 cases. It didn't repeat the formation energies.", "On lattice sites, a larger slab moved those differences in rev-vdW-DF2 by a mean 0.11 eV (13% of their mean size) and at most 0.53 eV, in 18 cases, and the formation energies by a mean 0.09 eV (5% of their mean size) and at most 0.59 eV, in 20 cases.", "Between the atoms, a larger slab moved those differences in rev-vdW-DF2 by a mean 0.08 eV (4% of their mean size) and at most 0.37 eV, in 9 cases, and the formation energies by a mean 0.05 eV (4% of their mean size) and at most 0.20 eV, in 9 cases.", "With three times the starts, on the same potential, 1 of 119 states and 1 of 15 tops were new or over 0.05 eV lower."], "sites": [{"site_under_the_outermost_atoms_Å": 1.3, "the_guest_lies": "in the site", "formation_energy_eV": {"rev-vdW-DF2": 1.44, "RPBE": 1.43, "BEEF-vdW": 1.52, "r²SCAN+rVV10": 1.58, "range": "0.15 eV, 10% of their mean size", "signs": "agree"}, "energy_over_that_at_4.3_Å_eV": {"rev-vdW-DF2": 0.94, "RPBE": 0.95, "BEEF-vdW": 0.99, "r²SCAN+rVV10": 1.13, "range": "0.19 eV, 19% of their mean size", "signs": "agree"}, "in_rev-vdW-DF2": {"move_off_the_site_Å": 0.21, "height_over_the_clean_face's_outermost_atoms_Å": -1.47, "nearest_neighbours_Å": {"Ru": [2.53, 2.9, 2.9, 2.91, 2.91], "Al": [2.7, 2.7, 2.7, 2.71, 2.73, 2.73, 2.73, 2.73]}, "bader_charge_e": 0.44, "largest_move_of_a_film_atom_Å": 0.3, "it_and_its_neighbours_Å": "Nb 0.00 0.00 -1.47; Ru 0.00 0.00 -4.00; Al 2.31 0.00 -2.87; Al -0.01 2.32 -2.87; Al -0.01 -2.32 -2.87; Al -2.32 0.00 -2.87; Al -2.18 0.00 0.17; Al -0.01 -2.18 0.18; Al 2.17 0.00 0.18; Al -0.01 2.18 0.18; Ru 2.04 -2.05 -1.20; Ru 2.04 2.05 -1.21; Ru -2.05 -2.05 -1.21; Ru -2.05 2.05 -1.21"}}, {"site_under_the_outermost_atoms_Å": 4.3, "the_guest_lies": "in the site", "formation_energy_eV": {"rev-vdW-DF2": 0.5, "RPBE": 0.47, "BEEF-vdW": 0.53, "r²SCAN+rVV10": 0.45, "range": "0.08 eV, 16% of their mean size", "signs": "agree"}, "in_rev-vdW-DF2": {"move_off_the_site_Å": 0.06, "height_over_the_clean_face's_outermost_atoms_Å": -4.36, "nearest_neighbours_Å": {"Ru": [2.71, 2.87, 2.87, 2.88, 2.88, 2.99], "Al": [2.72, 2.72, 2.72, 2.72, 2.79, 2.79, 2.79, 2.79]}, "bader_charge_e": 0.6, "largest_move_of_a_film_atom_Å": 0.21, "it_and_its_neighbours_Å": "Nb 0.00 0.00 -4.36; Ru 0.00 0.00 -7.07; Al 2.27 0.00 -5.86; Al 0.00 2.27 -5.86; Al -2.27 0.00 -5.86; Al 0.00 -2.27 -5.86; Al 0.00 2.24 -2.70; Al -2.24 0.00 -2.70; Al 2.24 0.00 -2.71; Al 0.00 -2.24 -2.71; Ru 2.03 2.03 -4.27; Ru -2.03 2.03 -4.27; Ru -2.03 -2.03 -4.27; Ru 2.03 -2.03 -4.27; Ru 0.00 0.00 -1.38"}}], "run_times": ["rev-vdW-DF2 single points on a crystal at several volumes in VASP, 3 runs (1 to 2 atoms): 370 to 382 s each on 16 vCPUs (AMD EPYC).", "RPBE single points on a crystal at several volumes in VASP, 3 runs (1 to 2 atoms): 25 to 45 s each on 16 vCPUs (AMD EPYC, Intel Xeon).", "BEEF-vdW single points on a crystal at several volumes in VASP, 3 runs (1 to 2 atoms): 378 to 384 s each on 16 vCPUs (AMD EPYC).", "r²SCAN+rVV10 single points on a crystal at several volumes in VASP, 3 runs (1 to 2 atoms): 96 to 132 s each on 16 vCPUs (AMD EPYC).", "a search with the learned potential PET-MAD, 3 runs (72 atoms): 42 to 75 s each on 16 vCPUs (AMD EPYC).", "rev-vdW-DF2 relaxation of a slab in VASP, with the learned potential PET-MAD choosing the steps, 4 runs (72 atoms): 925 to 1,344 s each on 16 vCPUs (AMD EPYC, Intel Xeon).", "rev-vdW-DF2 single point on a slab in VASP, with Bader's charges by critic2, 3 runs (72 atoms): 709 to 734 s each on 16 vCPUs (AMD EPYC, Intel Xeon).", "RPBE, BEEF-vdW and r²SCAN+rVV10 single points on a slab in VASP, 3 runs (72 atoms): 2,734 to 4,164 s each on 16 vCPUs (AMD EPYC, Intel Xeon).", "rev-vdW-DF2 test for spin in VASP, 3 runs (72 atoms): 1,917 to 2,305 s each on 16 vCPUs (AMD EPYC, Intel Xeon)."]}